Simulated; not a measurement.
{"material": "amorphous Hf₈₅Si₁₅ oxynitride with 50% N", "nominal_atomic_percent": {"Hf": 32.69, "N": 30.77, "O": 30.77, "Si": 5.77}, "how_its_cells_were_made": "The learned potential PET-MAD-S 1.6 cooled 6 melts of about 104 atoms (starting temperature 4400 to 4500 K) at 97 to 99 K/ps, with its pressure corrected to DFT's, to 45% of their starting temperature, and then to 300 K in a few ps. VASP, in r²SCAN+rVV10 without spin, then relaxed each glass's atoms and volume at 0 K. Springs kept the hot anions from pairing. So fast a quench leaves more disorder than a real glass has, and the composition may really crystallise or unmix.", "cell": "Number 4 of 6. One cell's values scatter about the glass's.", "atoms_in_the_cell": {"Hf": 34, "N": 32, "O": 32, "Si": 6}, "structure": {"method": "A learned potential's quench, last relaxed in r²SCAN+rVV10 by our DFT code.", "cubic_cell_side_angstrom": 10.86, "positions_angstrom": {"Hf": [[2.05, 10.0, 9.29], [2.73, 3.47, 3.2], [7.28, 8.22, 0.02], [0.9, 7.18, 6.63], [4.54, 1.68, 9.04], [9.95, 10.17, 6.62], [4.3, 0.61, 4.1], [5.22, 3.24, 6.51], [10.52, 9.59, 1.48], [7.6, 5.52, 6.26], [2.69, 0.71, 1.35], [10.4, 4.83, 3.98], [7.23, 5.21, 9.32], [9.65, 7.7, 4.05], [1.9, 9.25, 3.99], [6.34, 8.38, 5.2], [8.6, 2.23, 0.73], [4.66, 8.62, 1.9], [7.28, 3.07, 3.96], [6.89, 0.4, 6.0], [9.77, 2.55, 6.07], [10.61, 1.55, 3.14], [2.0, 1.61, 6.53], [7.79, 0.03, 2.81], [10.4, 6.69, 9.78], [3.93, 6.51, 5.5], [7.94, 1.28, 8.79], [0.69, 3.99, 0.82], [2.73, 7.12, 10.58], [4.87, 5.8, 2.58], [7.82, 5.56, 1.6], [5.75, 3.04, 1.13], [2.01, 4.48, 8.3], [5.18, 8.28, 8.28]], "N": [[8.69, 1.38, 4.3], [6.3, 7.01, 1.44], [2.09, 3.35, 10.25], [9.55, 8.76, 10.63], [0.3, 10.41, 8.42], [9.62, 1.81, 9.87], [3.1, 7.08, 1.82], [5.63, 7.06, 6.61], [1.3, 5.0, 2.76], [6.63, 1.31, 10.4], [4.94, 7.62, 3.88], [2.92, 10.59, 5.42], [6.08, 1.68, 7.58], [0.54, 2.94, 7.64], [6.38, 9.83, 1.28], [4.13, 0.44, 10.69], [3.42, 10.13, 2.71], [10.64, 6.27, 5.32], [3.89, 4.29, 1.45], [3.11, 0.52, 7.93], [0.86, 6.15, 0.49], [9.47, 0.54, 1.67], [7.02, 1.83, 2.2], [7.43, 3.97, 0.16], [3.21, 8.73, 7.86], [8.72, 4.07, 5.16], [3.42, 5.55, 9.57], [0.63, 8.01, 2.72], [5.42, 9.85, 6.71], [6.42, 4.43, 2.62], [1.46, 2.29, 2.02], [9.33, 6.09, 2.83]], "O": [[6.15, 4.45, 5.23], [6.11, 10.38, 4.16], [10.08, 8.16, 7.98], [9.8, 3.34, 1.99], [0.24, 0.8, 5.85], [3.81, 5.01, 4.18], [0.71, 10.67, 3.14], [4.83, 3.38, 10.09], [1.35, 10.37, 0.4], [6.21, 9.62, 9.59], [8.51, 6.43, 10.69], [8.56, 10.17, 8.53], [3.49, 3.1, 7.59], [8.78, 3.2, 7.95], [2.37, 7.72, 5.22], [8.13, 9.59, 5.68], [4.13, 8.52, 10.66], [2.54, 5.65, 6.7], [3.21, 2.36, 5.01], [0.12, 8.92, 5.39], [7.86, 7.07, 4.99], [6.24, 4.51, 7.73], [5.85, 1.91, 4.97], [8.67, 0.98, 6.83], [6.35, 7.04, 9.45], [0.39, 2.98, 4.6], [1.26, 8.14, 9.7], [0.62, 5.95, 8.25], [4.12, 1.9, 2.54], [8.54, 5.87, 8.01], [10.31, 4.37, 9.94], [8.87, 9.07, 2.74]], "Si": [[9.92, 9.43, 9.11], [1.43, 6.6, 2.09], [5.8, 10.73, 10.8], [3.69, 10.09, 6.88], [10.17, 3.08, 8.89], [3.49, 4.22, 10.63]]}}, "density": {"method": "The volume that VASP's r²SCAN+rVV10 gave after the learned potential's quench.", "known_error": "It was 4% from the measured density (root mean square) in 45 oxide glasses and dense films.", "g_per_cm3": 9.33}, "thermal_conductivity": {"method": "Calculated by the harmonic theory of Allen and Feldman, in r²SCAN+rVV10 without spin, by our plane-wave PAW DFT code. That relaxed the cell's atoms again at its volume, to 0.003 eV/Å, and found its force constants by perturbation theory, at 500 eV and Γ. They were interpolated to 4×4×4 wavevectors, with the long-ranged forces of the Born charges. A mode's diffusivity sums its couplings to the others by the heat flux, and we gave that sum's delta function a Gaussian's standard deviation of 1.2 meV, which is four spacings of the lower half of the modes. The modes have Bose–Einstein statistics, and the structure is frozen at every temperature. Anharmonicity, the long free paths of sound waves, any electrons' heat and a film's interfaces are left out.", "known_error": "It usually reads low, and it failed its check on films. For about 55 bulk oxide glasses at room temperature, it gave a median 0.8 of the measured value, and 0.65 to 1.1 for eight in ten. About a quarter of those were measured as diffusivities, which we multiplied by our own heat capacities. For 19 oxide and nitride films the median was 0.8 too, but that range was 0.5 to 1.6, and it predicted the changes between one laboratory's films no better than assuming none. In–Zn and In–Ga–Zn oxides read 0.45 to 0.75, and no oxide of Hf or Zr could be checked. Other temperatures are nearly unchecked, and the cold values can be much lower still, as Si₃N₄'s was at 100 K.", "cautions": ["Some of these results are doubtful; see the notes after them."], "at_300_k_w_per_m_k": 0.777, "along_x_y_and_z_at_300_k_w_per_m_k": [0.75, 0.813, 0.767], "by_temperature_w_per_m_k": {"100 K": 0.387, "150 K": 0.523, "200 K": 0.632, "250 K": 0.715, "300 K": 0.777, "400 K": 0.856, "500 K": 0.902, "600 K": 0.93}, "notes_on_the_results": {"cautions": ["In this cell, the Bragg reflections are near or over our limit for a glass, so there may be some crystalline order."]}}, "dielectric_response": {"method": "Perturbation theory in r²SCAN+rVV10 by our DFT code, on a shifted 2×2×2 mesh, with the ions' part from the harmonic modes at Γ. One soft mode can dominate that part in a cell.", "known_error": "These weren't themselves checked against measurements. In 356 oxide cells both constants were a median 2% above those of a method in VASP, whose static constant erred by about 25% against measured oxides. That one was 1.6 to 1.8 times too high for five of nine films with much La or Zr, and only 0.4 to 0.6 of the four highest measured constants, those of Nb₂O₅, SrTa₂O₆, LaLuO₃ and a bismuth borate.", "electronic_dielectric_constant": 5.65, "static_dielectric_constant": 23.4, "mean_born_charges_e": {"Hf": 4.9, "N": -3.15, "O": -2.66, "Si": 3.22}}, "run_times": ["r²SCAN+rVV10 relaxation, perturbation theory with a field and Allen–Feldman sums in our DFT code (104 atoms): 969 s on 16 vCPUs (AMD EPYC)."]}